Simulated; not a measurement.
{"formula": "LiV3I8", "space_group": "R-3m", "property": "magnetic ground state among collinear orders", "method": {"name": "r²SCAN+U+rVV10 (U = 1 eV on V)", "program": "dft", "known_error": "On oxides and halides with a U in our tests, it told rightly whether a magnet has a net moment or is an antiferromagnet in 158 of 184, missed measured ordered moments by 0.3 μB on average, and gave an order to 10 of 11 that really have none. Its competing phases and elements may have used any of our builds. Put on one zero, their energies agreed within 0.13 meV per atom in nine of ten, but about one magnetic run in fifty ended in another state."}, "notes": ["The moments are spins alone, and a site's is that within a sphere whose radius is about 0.4 of its atom's shortest bond.", "A label such as I1 counts that element's sites, in the structure's order.", "The values with spin–orbit coupling rest on a further run, with no atom moved and the spins started along c. All the others leave it out.", "The polarisation is averaged over about 0.1 eV."], "caution": "Some of these results are doubtful; see the notes after them.", "structure": {"cell": {"a": 8.156, "c": 20.089}, "sites": [["Li", "3a", 0, 0, 0], ["V", "9e", 0.5, 0, 0], ["I", "6c", 0, 0, 0.2526], ["I", "18h", 0.162, 0.838, 0.5869]], "relaxed_in": "r²SCAN+U+rVV10 (U = 1 eV on V)", "starting_structure": "a guess, made by putting other elements into another crystal's structure, and relaxing or resizing it with learned potentials"}, "values": {"magnetic_order": "ferromagnetic", "kind_of_order_is_decided_in_this_method": true, "net_moment_μB_per_formula_unit": 8.0, "magnetisation_T": 0.24, "site_moments_μB": {"V": 2.52, "I1": -0.04, "I2": -0.06}, "spin_polarisation_at_fermi_level_percent": 100, "whole_band_gap_of_the_insulating_spin_eV": 3.43, "with_spin_orbit": {"sizes_of_spin_moments_μB": {"V": 2.53}, "net_spin_moment_μB_per_formula_unit": 8.03}, "without_it_on_the_same_k_points": {"sizes_of_spin_moments_μB": {"V": 2.52}, "net_spin_moment_μB_per_formula_unit": 8.0}, "list_of_orders": [{"order": "parallel spins", "energy_meV_per_magnetic_atom": 0}, {"order": "spins opposed in none of the V–V pairs at 4.08 Å and all at 7.10 Å", "energy_meV_per_magnetic_atom": 12.3}, {"order": "spins opposed in 1/3 of the V–V pairs at 4.08 Å and 1/3 at 7.10 Å", "energy_meV_per_magnetic_atom": 16.0}, {"order": "spins opposed in 1/3 of the V–V pairs at 4.08 Å and 1/6 at 7.10 Å", "energy_meV_per_magnetic_atom": 18.0}]}, "ground_state": {"method": "r²SCAN+U+rVV10", "program": "dft", "energy_above_hull_meV_per_atom": 4}, "notes_on_the_results": {"notes": ["By their coarse meshes of k-points, the list's energies can be several meV off.", "This is the lowest state found from 13 collinear starts. The list's distances and energies, per V, are from rougher runs with fewer k-points, on the structure relaxed from parallel spins. With the two compared states relaxed and with the full k-points, the best other state lies 12.0 meV per V higher. The list leaves out further states, from +27 up.", "The electrons with a U may settle in several states, and this is the lowest that a search found in this cell.", "The ground state's Fermi level lies about 0.2 eV below a gap of about 1.9 eV, with 1 hole between them for every 12 atoms. It is a half-metal, with its gap in the minority spin.", "The crystal comes out as a metal with its U, which suits insulators: a U favours moments, and an order of charges or orbitals that would open a gap can be missed."]}}